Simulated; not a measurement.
{"formula": "Cr2GeC", "space_group": "P6_3/mmc", "property": "the elastic constants, and the bulk, shear and Young's moduli, in HSE06+D3", "method": {"name": "small strains in HSE06, starting from the crystal as relaxed in HSE06+D3", "program": "dft", "run_in": "HSE06+D3", "in_general": "The crystal is relaxed in HSE06, with D3 dispersion if its ground state is in HSE06+D3 or has layers, chains or molecules, and strained slightly along each independent direction, in its magnetic order. Each cell's atoms are relaxed on a coarse k-mesh, and r²SCAN's change of stress on a fine one corrects for that, except in magnetic, correlated or nearly gapless insulators. The moduli are Hill's means at 0 K. The DFT code relaxes the crystal and each strained cell's atoms, and gives the stresses. Our own scripts combine them and fit the constants.", "caveats": ["Those differ slightly, which adds to the error of any difference between the runs, and can by itself fail a check."]}, "caution": "Some of these results are doubtful; see the notes after them.", "structure": {"cell": {"a": 2.99, "c": 12.258}, "sites": [["Cr", "4f", "1/3", "2/3", 0.5851], ["Ge", "2c", "1/3", "2/3", 0.25], ["C", "2a", 0, 0, 0]], "relaxed_in": "HSE06+D3", "starting_structure": "a calculated one from the Materials Project"}, "values": {"bulk_modulus_in_HSE06+D3_in_GPa": 137, "shear_modulus_in_HSE06+D3_in_GPa": 105, "Young's_modulus_in_HSE06+D3_in_GPa": 250}, "notes_on_the_results": {"notes": ["The DFT code strained the relaxed crystal in HSE06+D3. Its largest moment is 2.30 μB. Its stresses are corrected for a coarse k-mesh by runs of r²SCAN+rVV10. r²SCAN has next to no gap there, so that correction is rough. HSE06 is poor for d metals. In a magnetic alloy or element, HSE06+D3 has several states of the d orbitals, and one of lower symmetry may lie below this one. In our tests in HSE06 one did in four of eight such metals, by 0.04 to 0.21 eV per atom.", "Elastic constants in GPa (atoms relaxed under strains of about 2%, x along a and y in the plane of a and b): C₁₁ = 286, C₁₂ = 105, C₁₃ = 55.1, C₃₃ = 241, C₄₄ = 119.", "A polycrystal, by Hill's mean: bulk modulus 137 GPa, shear modulus 105 GPa, Young's modulus 250 GPa, Poisson's ratio 0.19.", "With 300 k-points on the coarse mesh in place of 162, the bulk and shear moduli are 138 and 106 GPa, and single strains' stiffnesses move by up to 4%.", "Held at the hybrid's lattice and not its own, and with its atoms relaxed, r²SCAN+rVV10 gives a bulk modulus of 75.9 GPa and a shear modulus of 82.5 GPa."], "on_the_method": {"caveats": ["The DFT code strained the relaxed crystal in HSE06+D3. Its largest moment is 2.30 μB. Its stresses are corrected for a coarse k-mesh by runs of r²SCAN+rVV10.", "With 300 k-points on the coarse mesh in place of 162, the bulk and shear moduli are 138 and 106 GPa, and single strains' stiffnesses move by up to 4%.", "r²SCAN has next to no gap there, so that correction is rough. HSE06 is poor for d metals. In a magnetic alloy or element, HSE06+D3 has several states of the d orbitals, and one of lower symmetry may lie below this one. In our tests in HSE06 one did in four of eight such metals, by 0.04 to 0.21 eV per atom."]}}, "run_times": {"this_calculation": ["r²SCAN+rVV10 relaxation in a fixed cell for the elastic constants, 5 runs (8 atoms, 3,174 k-points, spin-polarised): from 96 s (3 steps) to 18 min (5 steps) on 16 vCPUs, summing to 31 min.", "HSE06+D3 relaxation in a fixed cell for the elastic constants, 5 runs (8 atoms, 162 k-points, spin-polarised): from 2.5 min (4 steps) to 9.0 min (6 steps) on 16 vCPUs, summing to 28 min.", "r²SCAN+rVV10 single point for the elastic constants, 7 runs (8 atoms, spin-polarised): from 9 s (162 k-points) to 15 s (300 k-points) on 4 vCPUs (Intel Xeon), summing to 85 s.", "r²SCAN+rVV10 single point for the elastic constants, 2 runs (8 atoms, 300 k-points, spin-polarised): 6 to 9 s each on 16 vCPUs (AMD EPYC).", "r²SCAN+rVV10 single point for the elastic constants, 5 runs (8 atoms, 3,174 k-points, spin-polarised): 30 s to 4.5 min each on 16 vCPUs, summing to 8.3 min.", "HSE06+D3 single point for the elastic constants, 4 runs (8 atoms, 300 k-points, spin-polarised): 77 s to 10 min each on 16 vCPUs, summing to 21 min.", "Together these used 24 vCPU-hours."]}}